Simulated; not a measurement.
{"formula": "TlInP2Se6", "space_group": "P-1", "property": "an insulator's gap by GW with its levels iterated, and r²SCAN's screening held", "method": {"name": "evGW₀, starting from the crystal as relaxed in r²SCAN+rVV10", "program": "VASP 6.6.1; our DFT code", "as_run": ["evGW₀, by VASP on top of our DFT code's G₀W₀, on the structure that r²SCAN+rVV10 relaxed in our DFT code, without spin–orbit coupling or phonons. The levels in G are iterated, while the orbitals and the screening stay r²SCAN's."], "by_quantity": ["band gap, least direct gap: evGW₀"], "in_general": "The quasiparticle levels are put back into the Green's function until they reproduce themselves, while the orbitals and the screening stay r²SCAN's. That suits s and p semiconductors, and fails where r²SCAN's bands are poor. Spin–orbit coupling and phonons are left out. On nine simple solids it missed measured gaps, with phonons' effect removed, by 0.1 eV on average and 0.4 at worst. Our DFT code calculates the first step and VASP the further cycles. Our own scripts extrapolate the first step in plane waves and k-points, add the cycles' change, and interpolate onto denser bands."}, "notes": ["evGW₀, by VASP on top of our DFT code's G₀W₀, on the structure that r²SCAN+rVV10 relaxed in our DFT code, without spin–orbit coupling or phonons. The levels in G are iterated, while the orbitals and the screening stay r²SCAN's."], "structure": {"cell": {"a": 6.47, "b": 7.585, "c": 12.169, "alpha": 100.61, "beta": 93.65, "gamma": 113.3}, "sites": [["Tl", "2i", 0.185, 0.3244, 0.0385], ["In", "2i", 0.293, 0.0689, 0.5919], ["P", "2i", 0.0689, 0.6562, 0.2958], ["P", "2i", 0.1996, 0.9485, 0.2458], ["Se", "2i", 0.0545, 0.2848, 0.5383], ["Se", "2i", 0.0944, 0.9788, 0.7758], ["Se", "2i", 0.2003, 0.5556, 0.8321], ["Se", "2i", 0.3292, 0.9146, 0.0897], ["Se", "2i", 0.3585, 0.5775, 0.3152], ["Se", "2i", 0.4685, 0.1587, 0.3898]], "relaxed_in": "r²SCAN+rVV10", "starting_structure": "a measured one from the Crystallography Open Database"}, "values": {"band_gap_by_evGW₀_in_eV": 2.59, "least_direct_gap_by_evGW₀_in_eV": 2.71}, "notes_on_the_results": {"notes": ["Band gap by evGW₀: 2.59 eV, indirect, from the zone-boundary point k = (0, 0.5, 0) to a point near k = (0, −0.09, 0.4). The least direct gap is 2.71 eV, at a point near k = (−0.46, 0.35, 0.39). Here k is in the reciprocal axes of the conventional cell.", "Between the two edge states r²SCAN gives a gap of 1.80 eV, one step of GW from it gives 2.48 and evGW₀ gives 2.59.", "One step keeps only the share Z of the correction, 0.76 at the top and 0.78 at the bottom, and iterating the levels restores part of the rest.", "Convergence: the first step is our DFT code's, extrapolated in its k-mesh and basis, with a remainder that is fitted to higher cutoffs in small cells. What the cycles add to it is VASP's, on 4 k-points with the screening cut off at 100 eV. The numerical error is about ±0.08 eV, its largest part from the first step's extrapolations.", "Spin–orbit coupling narrows r²SCAN's gap by 0.03 eV, which isn't included."], "on_the_method": {"caveats": ["The numerical error is about ±0.08 eV, its largest part from the first step's extrapolations."], "uncertainty_of_the_calculation": {"band gap": "0.08 eV"}}}, "run_times": {"this_calculation": ["Our DFT code, G₀W₀@r²SCAN quasiparticle energies with their ground state, 2 runs (20 atoms): 30 s (6 k-points, 1,342 bands, 100 eV screening cutoff) and 54 s (2 k-points, 2,713 bands, 165 eV screening cutoff) on 16 vCPUs (AMD EPYC).", "Our DFT code, G₀W₀@r²SCAN quasiparticle energies with their ground state, 2 runs (20 atoms): 37 s (12 k-points, 1,342 bands, 100 eV screening cutoff) and 2.2 min (2 k-points, 5,221 bands, 260 eV screening cutoff) on 60 vCPUs (AMD EPYC).", "Our DFT code, G₀W₀@r²SCAN quasiparticle energies with their ground state, 2 runs (20 atoms, 2 k-points): 36 s (1,342 bands, 100 eV screening cutoff) and 52 s (1,450 bands, 105 eV screening cutoff) on 4 vCPUs (AMD EPYC).", "Our DFT code, r²SCAN+rVV10 single point with band energies (20 atoms, 18 k-points, bands at 7 k-points): 19 s on 16 vCPUs (Intel Xeon).", "Our DFT code, r²SCAN single point (20 atoms, 18 k-points): 13 s on 4 vCPUs (AMD EPYC).", "Our DFT code, r²SCAN single point (20 atoms, 90 k-points): 65 s on 16 vCPUs (Intel Xeon).", "Our DFT code, r²SCAN single point with band energies, 3 runs (20 atoms, 18 k-points): from 22 s (bands at 88 k-points) to 29 s (bands at 105 k-points) on 16 vCPUs (AMD EPYC), summing to 78 s.", "Our DFT code, r²SCAN single point with band energies (20 atoms, 18 k-points, bands at 5 k-points): 13 s on 4 vCPUs (AMD EPYC).", "Our DFT code, r²SCAN+SOC single point with band energies (20 atoms, 18 k-points, with a search for the band edges over many further k-points): 32 s on 16 vCPUs (AMD EPYC)."]}}